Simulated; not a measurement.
{"material": "Pt₅Ga₃ on InP(110)", "family": "metallic compounds on III–V and II–VI semiconductors", "design": {"semiconductor": "InP", "face": "(110)", "contact": "Pt5Ga3"}, "name": "Pt₅Ga₃ on InP(110)", "semiconductor": "InP", "semiconductor_face": "(110)", "contact": "Pt5Ga3", "contact_structure": "relaxed from COD 1523253", "contact_space_group": "Cmmm", "spin": "none, so any magnetic order is left out", "terminating_element": null, "segregated_element": null, "method": "Periodic cells of alternating semiconductor and contact, each with two interfaces and its own orientation of the contact, which takes the strain. The learned potential PET-MAD chose each cell's endings and arrangement. Our DFT code then relaxed all but the semiconductor's middle in r²SCAN (PAW, 480 eV). A barrier joins r²SCAN's Fermi level to the bulk's HSE06 band edges through the electrostatic potential in that middle, with spin–orbit coupling in the valence edge. It and the interface energy are means of the cell's two interfaces. The interface energy is against the bulk semiconductor and the strained contact, whose strain energy is the learned potential's, at the chemical potentials given, which are in the middle of any range that is left free, and against the pure element for any added atoms. That with no reservoir has each cell at the potentials that favour it least, of those that the two crystals allow. A relaxation has settled once its forces are under 0.12 eV/Å and the next step promises under 0.03 eV, or once they are under 0.35 eV/Å and two steps have gained under 0.03 eV.", "check_against_measurements": {"summary": "This method failed its comparison with measurements on such contacts. Against 47 published barriers of cleanly laid contacts on III–V crystals, nearly all pure metals and two on an antimony-covered face, it was 0.30 eV off (root mean square), and 0.19 eV too low on average. The difference between two contacts on one crystal was 0.22 eV off, which is worse than the 0.17 eV of predicting none, though the difference between two semiconductors under one metal did beat that. These compounds, the ordered alloys and interface energies are unchecked. So these values are this method's, and aren't known to be a real contact's.", "properties": {}}, "notes": ["every interface is clean and at 0 K; the search lets the outer 3 to 4 Å of each crystal mix, which for a reactive metal can take up most or all of the contact, as that may be only 11 Å thick", "the search is short and can miss the lowest arrangement, and the barriers have no image lowering or band bending", "the k-mesh is shifted to leave out the zone's centre, so states at a band's very edge aren't sampled; a negative barrier means that the Fermi level lies in the band, and its size is rough", "VASP supplied the band edges' small steps from the k-mesh to the true extrema, and the spin–orbit shift"], "caution": "Some of these results are doubtful; see the notes after them.", "electron_barrier_eV": 0.29, "hole_barrier_eV": 1.04, "hse06_band_gap_eV": 1.34, "interface_energy_J_per_m2": 0.44, "interface_energy_with_no_reservoir_J_per_m2": 0.61, "values_are": "means over the cells", "cells_without_a_result": 0, "barrier_standard_error_eV": 0.07, "barrier_standard_error_is": "from the 0.14 eV by which such a contact's cells usually scatter", "chemical_potentials_against_the_elements_eV": {"In": -0.38, "P": -0.38, "Pt": -0.47, "Ga": -0.78}, "cells": [{"contact_face": "(100)", "contact_strains_percent": [4.0, -0.5], "area_angstrom2": 98.6, "formula": "Ga28In56P56Pt52", "electron_barrier_eV": 0.27, "hole_barrier_eV": 1.07, "interface_energy_J_per_m2": 0.42, "k_mesh": [4, 2, 1], "largest_force_eV_per_angstrom": 0.064, "relaxation_settled": true, "thickest_mixed_layer_angstrom": 0.7, "contact_atoms": 80, "contact_atoms_over_3.6_angstrom_from_the_semiconductors": 42, "structure_from_the_learned_potential": {"lattice_angstrom": [[8.349, 0.0, 0.0], [0.0, 11.807, 0.0], [-2.949, -2.792, 41.553]], "species": ["Ga", "Ga", "Ga", "Ga", "Ga", "Ga", "Ga", "Pt", "Pt", "Pt", "Ga", "Ga", "Pt", "Pt", "Pt", "Pt", "Pt", "Pt", "Pt", "Pt", "P", "Pt", "Pt", "P", "In", "P", "P", "In", "In", "In", "In", "In", "P", "P", "In", "In", "P", "P", "P", "P", "In", "In", "In", "P", "P", "In", "In", "P", "P", "In", "P", "In", "In", "P", "In", "In", "In", "In", "P", "P", "P", "P", "In", "In", "In", "In", "P", "P", "P", "P", "In", "In", "In", "In", "P", "P", "P", "P", "In", "In", "In", "In", "P", "P", "P", "P", "In", "In", "In", "In", "P", "P", "P", "P", "In", "In", "In", "In", "P", "P", "P", "P", "In", "P", "In", "In", "P", "P", "P", "In", "P", "In", "In", "In", "P", "P", "In", "P", "In", "P", "In", "P", "P", "In", "P", "In", "P", "In", "In", "In", "P", "Pt", "In", "P", "P", "Ga", "Pt", "Pt", "Pt", "Pt", "Pt", "Pt", "Pt", "Pt", "Ga", "Pt", "Ga", "Ga", "Pt", "Ga", "Pt", "Ga", "Ga", "Ga", "Ga", "Ga", "Pt", "Pt", "Pt", "Pt", "Pt", "Pt", "Pt", "Pt", "Pt", "Pt", "Pt", "Pt", "Ga", "Ga", "Ga", "Pt", "Pt", "Pt", "Ga", "Ga", "Ga", "Ga", "Ga", "Ga", "Pt", "Pt", "Pt", "Pt", "Pt", "Pt", "Pt", "Pt", "Pt", "Pt", "Pt", "Pt"], "cartesian_positions_angstrom": [[2.214, 10.989, -17.336], [7.042, 3.15, -17.175], [6.963, 11.004, -17.055], [4.659, 4.903, -17.302], [6.8, 7.039, -17.162], [2.219, 7.059, -17.118], [4.508, 1.285, -17.227], [0.383, 5.15, -17.038], [0.564, 1.162, -17.057], [0.522, 9.028, -17.038], [2.082, 3.21, -16.857], [4.449, 9.415, -16.158], [4.309, 6.948, -15.584], [2.792, 0.898, -15.438], [4.274, 3.15, -15.341], [6.366, 4.965, -15.326], [8.284, 7.117, -15.076], [0.044, 3.057, -15.025], [2.24, 10.088, -14.948], [2.17, 5.09, -14.785], [8.266, 9.562, -14.86], [6.181, 10.64, -14.623], [0.216, 0.235, -14.436], [4.016, 11.252, -14.016], [6.242, 1.732, -14.098], [4.385, 5.122, -13.96], [8.324, 5.101, -13.849], [6.047, 8.028, -13.815], [2.362, 7.738, -13.8], [2.178, 2.611, -13.464], [8.309, 0.057, -11.76], [4.138, 0.049, -11.461], [6.208, 1.508, -11.504], [6.295, 7.345, -11.386], [0.02, 5.85, -11.373], [4.289, 5.783, -11.364], [2.178, 7.219, -11.349], [2.059, 1.501, -11.253], [0.025, 10.392, -9.573], [4.172, 10.324, -9.429], [2.076, 8.884, -9.413], [6.297, 8.928, -9.398], [6.272, 2.878, -9.371], [8.327, 4.389, -9.312], [4.214, 4.364, -9.292], [2.087, 2.986, -9.238], [8.358, 11.755, -7.36], [6.271, 7.419, -7.326], [2.081, 7.399, -7.323], [4.185, 11.788, -7.312], [6.281, 1.428, -7.288], [8.338, 5.932, -7.275], [4.185, 5.947, -7.277], [2.091, 1.426, -7.25], [2.087, 2.952, -5.218], [2.087, 8.855, -5.218], [6.262, 2.952, -5.218], [6.262, 8.855, -5.218], [0.0, 10.331, -5.218], [0.0, 4.428, -5.218], [4.174, 10.331, -5.218], [4.174, 4.428, -5.218], [4.174, 5.904, -3.131], [4.174, 0.0, -3.131], [0.0, 5.904, -3.131], [0.0, 0.0, -3.131], [2.087, 1.476, -3.131], [2.087, 7.38, -3.131], [6.262, 1.476, -3.131], [6.262, 7.38, -3.131], [6.262, 8.855, -1.044], [6.262, 2.952, -1.044], [2.087, 8.855, -1.044], [2.087, 2.952, -1.044], [4.174, 4.428, -1.044], [4.174, 10.331, -1.044], [0.0, 4.428, -1.044], [0.0, 10.331, -1.044], [0.0, 0.0, 1.044], [0.0, 5.904, 1.044], [4.174, 0.0, 1.044], [4.174, 5.904, 1.044], [6.262, 7.38, 1.044], [6.262, 1.476, 1.044], [2.087, 7.38, 1.044], [2.087, 1.476, 1.044], [2.087, 2.952, 3.131], [2.087, 8.855, 3.131], [6.262, 2.952, 3.131], [6.262, 8.855, 3.131], [0.0, 10.331, 3.131], [0.0, 4.428, 3.131], [4.174, 10.331, 3.131], [4.174, 4.428, 3.131], [4.174, 5.904, 5.218], [4.174, 0.0, 5.218], [0.0, 5.904, 5.218], [0.0, 0.0, 5.218], [2.087, 1.476, 5.218], [2.087, 7.38, 5.218], [6.262, 1.476, 5.218], [6.262, 7.38, 5.218], [2.064, 8.871, 7.281], [4.175, 10.303, 7.282], [6.248, 2.962, 7.294], [2.1, 2.96, 7.299], [8.348, 4.413, 7.299], [8.325, 10.34, 7.318], [4.177, 4.443, 7.317], [6.258, 8.83, 7.332], [2.066, 7.368, 9.338], [8.323, 0.061, 9.374], [4.202, 11.744, 9.372], [8.324, 5.915, 9.364], [2.122, 1.419, 9.361], [6.214, 1.486, 9.391], [4.144, 5.903, 9.42], [6.24, 7.372, 9.458], [2.063, 8.911, 11.349], [8.305, 4.363, 11.374], [2.02, 2.904, 11.401], [0.046, 10.443, 11.453], [4.272, 10.203, 11.411], [6.163, 3.004, 11.441], [4.046, 4.456, 11.515], [6.478, 8.741, 11.626], [1.566, 7.583, 13.494], [3.981, 11.478, 13.556], [3.454, 5.658, 13.76], [0.138, 5.163, 13.791], [6.273, 2.17, 13.887], [7.534, 7.795, 13.95], [0.103, 10.69, 14.042], [1.948, 2.254, 13.974], [5.779, 6.385, 14.668], [5.898, 9.394, 14.816], [4.123, 2.136, 14.884], [6.266, 0.137, 15.08], [6.366, 4.164, 15.13], [8.29, 2.117, 15.335], [1.975, 0.268, 15.346], [2.072, 4.111, 15.488], [1.451, 8.399, 15.676], [3.724, 10.031, 15.832], [4.182, 4.177, 16.949], [5.851, 6.229, 16.975], [1.756, 6.201, 16.862], [7.667, 8.104, 17.017], [5.945, 2.243, 17.112], [4.192, 0.387, 17.069], [6.1, 10.066, 17.222], [1.607, 10.364, 17.298], [4.091, 8.03, 17.157], [1.646, 2.073, 17.26], [7.673, 0.288, 17.285], [7.693, 4.218, 17.261], [1.634, 0.326, 19.072], [1.593, 4.24, 18.467], [1.66, 8.135, 18.521], [3.695, 2.272, 18.831], [3.694, 6.122, 18.816], [3.754, 10.16, 18.92], [7.882, 2.267, 19.124], [7.926, 6.199, 18.921], [8.0, 10.145, 19.134], [5.768, 0.326, 19.268], [5.749, 4.248, 19.242], [5.825, 8.122, 19.216], [3.568, 0.24, 20.791], [3.531, 4.325, 20.785], [3.544, 8.019, 20.734], [1.695, 2.606, 20.82], [1.725, 6.17, 20.786], [1.855, 9.813, 20.874], [8.109, 0.341, 20.861], [8.211, 4.303, 20.807], [8.332, 8.088, 20.736], [5.841, 2.302, 20.822], [5.908, 6.209, 20.82], [5.83, 10.095, 20.758], [5.865, 0.272, 22.321], [5.872, 4.24, 22.381], [5.652, 8.206, 22.375], [7.958, 2.207, 22.755], [7.894, 6.244, 22.507], [7.933, 10.058, 22.413], [3.794, 2.264, 22.538], [3.745, 6.169, 22.711], [3.693, 10.194, 22.91], [1.68, 0.292, 22.533], [1.601, 4.37, 23.138], [1.677, 8.001, 23.275]]}, "structure_relaxed_in_r2scan": {"lattice_angstrom": [[8.349, 0.0, 0.0], [0.0, 11.807, 0.0], [-2.948, -2.794, 41.561]], "species": ["Ga", "Ga", "Ga", "Ga", "Ga", "Ga", "Ga", "Pt", "Pt", "Pt", "Ga", "Ga", "Pt", "Pt", "Pt", "Pt", "Pt", "Pt", "Pt", "Pt", "P", "Pt", "Pt", "P", "In", "P", "P", "In", "In", "In", "In", "In", "P", "P", "In", "In", "P", "P", "P", "P", "In", "In", "In", "P", "P", "In", "In", "P", "P", "In", "P", "In", "In", "P", "In", "In", "In", "In", "P", "P", "P", "P", "In", "In", "In", "In", "P", "P", "P", "P", "In", "In", "In", "In", "P", "P", "P", "P", "In", "In", "In", "In", "P", "P", "P", "P", "In", "In", "In", "In", "P", "P", "P", "P", "In", "In", "In", "In", "P", "P", "P", "P", "In", "P", "In", "In", "P", "P", "P", "In", "P", "In", "In", "In", "P", "P", "In", "P", "In", "P", "In", "P", "P", "In", "P", "In", "P", "In", "In", "In", "P", "Pt", "In", "P", "P", "Ga", "Pt", "Pt", "Pt", "Pt", "Pt", "Pt", "Pt", "Pt", "Ga", "Pt", "Ga", "Ga", "Pt", "Ga", "Pt", "Ga", "Ga", "Ga", "Ga", "Ga", "Pt", "Pt", "Pt", "Pt", "Pt", "Pt", "Pt", "Pt", "Pt", "Pt", "Pt", "Pt", "Ga", "Ga", "Ga", "Pt", "Pt", "Pt", "Ga", "Ga", "Ga", "Ga", "Ga", "Ga", "Pt", "Pt", "Pt", "Pt", "Pt", "Pt", "Pt", "Pt", "Pt", "Pt", "Pt", "Pt"], "cartesian_positions_angstrom": [[2.224, 10.991, -17.334], [7.056, 3.164, -17.181], [6.974, 10.944, -17.09], [4.675, 4.904, -17.296], [6.804, 7.057, -17.18], [2.23, 7.077, -17.132], [4.53, 1.29, -17.202], [0.389, 5.205, -17.058], [0.621, 1.216, -17.071], [0.516, 9.039, -17.066], [2.101, 3.231, -16.798], [4.442, 9.399, -16.167], [4.276, 6.937, -15.578], [2.831, 0.887, -15.419], [4.309, 3.165, -15.345], [6.365, 4.996, -15.34], [8.268, 7.143, -15.089], [0.023, 3.101, -15.046], [2.242, 10.087, -14.936], [2.166, 5.031, -14.75], [8.28, 9.584, -14.882], [6.188, 10.617, -14.626], [0.25, 0.277, -14.465], [4.012, 11.222, -13.991], [6.268, 1.692, -14.14], [4.382, 5.136, -13.978], [8.319, 5.13, -13.838], [6.041, 8.032, -13.836], [2.325, 7.734, -13.805], [2.106, 2.568, -13.478], [8.311, 0.072, -11.777], [4.146, 0.041, -11.462], [6.201, 1.524, -11.513], [6.272, 7.35, -11.397], [-0.002, 5.863, -11.366], [4.277, 5.784, -11.372], [2.165, 7.204, -11.341], [2.07, 1.494, -11.246], [0.023, 10.383, -9.58], [4.169, 10.324, -9.421], [2.079, 8.876, -9.417], [6.291, 8.93, -9.401], [6.263, 2.871, -9.372], [8.312, 4.384, -9.318], [4.211, 4.362, -9.299], [2.081, 2.992, -9.236], [8.357, 11.748, -7.374], [6.268, 7.42, -7.323], [2.078, 7.399, -7.316], [4.182, 11.789, -7.317], [6.28, 1.426, -7.282], [8.336, 5.93, -7.284], [4.183, 5.946, -7.289], [2.083, 1.43, -7.248], [2.087, 2.952, -5.218], [2.087, 8.855, -5.218], [6.262, 2.952, -5.218], [6.262, 8.855, -5.218], [0.0, 10.331, -5.218], [0.0, 4.428, -5.218], [4.174, 10.331, -5.218], [4.174, 4.428, -5.218], [4.174, 5.904, -3.131], [4.174, 0.0, -3.131], [0.0, 5.904, -3.131], [0.0, 0.0, -3.131], [2.087, 1.476, -3.131], [2.087, 7.38, -3.131], [6.262, 1.476, -3.131], [6.262, 7.38, -3.131], [6.262, 8.855, -1.044], [6.262, 2.952, -1.044], [2.087, 8.855, -1.044], [2.087, 2.952, -1.044], [4.174, 4.428, -1.044], [4.174, 10.331, -1.044], [0.0, 4.428, -1.044], [0.0, 10.331, -1.044], [0.0, 0.0, 1.044], [0.0, 5.904, 1.044], [4.174, 0.0, 1.044], [4.174, 5.904, 1.044], [6.262, 7.38, 1.044], [6.262, 1.476, 1.044], [2.087, 7.38, 1.044], [2.087, 1.476, 1.044], [2.087, 2.952, 3.131], [2.087, 8.855, 3.131], [6.262, 2.952, 3.131], [6.262, 8.855, 3.131], [0.0, 10.331, 3.131], [0.0, 4.428, 3.131], [4.174, 10.331, 3.131], [4.174, 4.428, 3.131], [4.174, 5.904, 5.218], [4.174, 0.0, 5.218], [0.0, 5.904, 5.218], [0.0, 0.0, 5.218], [2.087, 1.476, 5.218], [2.087, 7.38, 5.218], [6.262, 1.476, 5.218], [6.262, 7.38, 5.218], [2.063, 8.868, 7.29], [4.172, 10.303, 7.28], [6.247, 2.967, 7.295], [2.103, 2.962, 7.309], [8.348, 4.42, 7.303], [8.323, 10.34, 7.309], [4.175, 4.45, 7.312], [6.258, 8.83, 7.338], [2.064, 7.377, 9.352], [8.33, 0.077, 9.356], [4.196, 11.744, 9.374], [8.326, 5.924, 9.375], [2.125, 1.433, 9.374], [6.212, 1.489, 9.382], [4.139, 5.905, 9.423], [6.236, 7.376, 9.46], [2.037, 8.926, 11.366], [8.301, 4.369, 11.383], [2.021, 2.914, 11.425], [0.032, 10.469, 11.43], [4.252, 10.219, 11.433], [6.16, 3.014, 11.427], [4.045, 4.465, 11.518], [6.474, 8.755, 11.637], [1.512, 7.567, 13.495], [3.999, 11.497, 13.575], [3.426, 5.677, 13.772], [0.141, 5.191, 13.794], [6.262, 2.175, 13.863], [7.483, 7.811, 13.989], [0.074, 10.677, 14.017], [1.962, 2.205, 13.999], [5.772, 6.316, 14.673], [5.913, 9.455, 14.814], [4.12, 2.12, 14.922], [6.278, 0.18, 15.084], [6.406, 4.13, 15.148], [8.305, 2.096, 15.337], [1.948, 0.214, 15.347], [2.051, 4.102, 15.476], [1.467, 8.384, 15.668], [3.731, 10.002, 15.82], [4.173, 4.17, 16.919], [5.875, 6.212, 16.988], [1.772, 6.195, 16.854], [7.678, 8.099, 17.005], [5.93, 2.25, 17.16], [4.21, 0.36, 17.059], [6.113, 10.088, 17.227], [1.617, 10.362, 17.302], [4.11, 8.034, 17.191], [1.67, 2.078, 17.234], [7.683, 0.305, 17.284], [7.689, 4.21, 17.289], [1.636, 0.331, 19.053], [1.57, 4.229, 18.485], [1.638, 8.161, 18.525], [3.689, 2.269, 18.849], [3.663, 6.09, 18.769], [3.743, 10.168, 18.917], [7.887, 2.266, 19.139], [7.922, 6.217, 18.944], [7.995, 10.166, 19.157], [5.774, 0.318, 19.28], [5.766, 4.244, 19.285], [5.814, 8.134, 19.225], [3.561, 0.242, 20.788], [3.531, 4.306, 20.764], [3.565, 8.009, 20.705], [1.684, 2.598, 20.834], [1.738, 6.178, 20.767], [1.883, 9.806, 20.895], [8.135, 0.343, 20.874], [8.216, 4.305, 20.828], [8.349, 8.103, 20.738], [5.85, 2.28, 20.828], [5.908, 6.218, 20.822], [5.833, 10.102, 20.763], [5.855, 0.261, 22.326], [5.897, 4.227, 22.361], [5.701, 8.221, 22.379], [7.96, 2.158, 22.794], [7.902, 6.254, 22.489], [7.937, 10.07, 22.413], [3.804, 2.256, 22.526], [3.757, 6.166, 22.655], [3.712, 10.173, 22.958], [1.696, 0.272, 22.563], [1.611, 4.328, 23.134], [1.674, 8.022, 23.295]]}}, {"contact_face": "(130)", "contact_strains_percent": [5.5, -1.0], "area_angstrom2": 98.6, "formula": "Ga30In52P52Pt53", "electron_barrier_eV": 0.32, "hole_barrier_eV": 1.01, "interface_energy_J_per_m2": 0.47, "rough_electron_barriers_at_the_semiconductors_upper_and_lower_faces_from_the_field_in_its_middle_eV": [0.48, 0.16], "k_mesh": [4, 2, 1], "largest_force_eV_per_angstrom": 0.091, "relaxation_settled": true, "thickest_mixed_layer_angstrom": 0.0, "contact_atoms": 83, "contact_atoms_over_3.6_angstrom_from_the_semiconductors": 54, "structure_from_the_learned_potential": {"lattice_angstrom": [[8.349, 0.0, 0.0], [0.0, 11.807, 0.0], [2.035, -5.282, 40.308]], "species": ["Pt", "Pt", "Pt", "Pt", "Pt", "Pt", "Pt", "Pt", "Ga", "Ga", "Pt", "Pt", "Ga", "Pt", "Pt", "Ga", "Ga", "Ga", "Pt", "Pt", "Pt", "Pt", "Pt", "P", "P", "In", "In", "P", "P", "In", "In", "In", "In", "P", "P", "P", "P", "In", "In", "P", "P", "In", "In", "In", "In", "P", "P", "P", "P", "In", "In", "P", "P", "In", "In", "In", "In", "In", "In", "P", "P", "P", "P", "In", "In", "In", "In", "P", "P", "P", "P", "In", "In", "In", "In", "P", "P", "P", "P", "In", "In", "In", "In", "P", "P", "P", "P", "In", "In", "In", "In", "P", "P", "P", "P", "In", "In", "In", "In", "P", "P", "P", "P", "P", "P", "In", "In", "In", "In", "P", "P", "In", "In", "P", "P", "P", "P", "In", "In", "P", "P", "In", "In", "In", "In", "P", "P", "Pt", "Pt", "Pt", "Pt", "Ga", "Ga", "Pt", "Pt", "Ga", "Ga", "Ga", "Ga", "Pt", "Pt", "Pt", "Pt", "Pt", "Pt", "Pt", "Pt", "Ga", "Ga", "Ga", "Ga", "Pt", "Pt", "Ga", "Ga", "Pt", "Pt", "Pt", "Pt", "Pt", "Pt", "Pt", "Pt", "Ga", "Ga", "Ga", "Ga", "Pt", "Pt", "Ga", "Ga", "Pt", "Pt", "Pt", "Pt", "Pt", "Pt", "Pt", "Pt", "Ga", "Ga", "Ga", "Ga", "Pt", "Pt", "Ga", "Ga"], "cartesian_positions_angstrom": [[6.322, 6.218, -18.612], [2.16, 5.982, -18.18], [4.272, 2.403, -17.825], [0.063, 2.402, -17.824], [4.199, 8.039, -17.781], [0.079, 8.037, -17.778], [6.264, 10.232, -17.118], [2.088, 10.213, -17.132], [2.149, 3.617, -16.954], [6.304, 3.715, -16.706], [2.177, 1.142, -16.337], [6.352, 1.168, -16.32], [2.121, 7.792, -16.142], [7.753, 5.772, -16.177], [4.852, 5.765, -16.184], [6.291, 7.828, -16.08], [0.071, 11.621, -16.006], [4.258, 11.629, -15.989], [4.185, 9.119, -15.329], [0.012, 9.118, -15.324], [2.124, 5.483, -15.267], [4.185, 2.991, -15.12], [8.369, 2.993, -15.118], [0.191, 5.011, -14.113], [4.067, 5.014, -14.118], [2.096, 1.993, -13.767], [6.274, 2.098, -13.742], [0.259, 10.79, -13.597], [4.4, 10.784, -13.592], [2.228, 9.146, -13.447], [6.41, 9.215, -13.42], [0.046, 6.01, -11.696], [4.222, 6.009, -11.698], [6.313, 7.486, -11.548], [2.14, 7.486, -11.525], [6.215, 1.38, -11.329], [2.039, 1.385, -11.327], [4.109, 11.739, -11.229], [8.288, 11.734, -11.232], [8.362, 4.518, -9.548], [4.194, 4.516, -9.549], [6.274, 3.047, -9.414], [2.099, 3.056, -9.414], [6.269, 8.766, -9.33], [2.095, 8.774, -9.324], [4.183, 10.221, -9.239], [8.352, 10.22, -9.238], [2.095, 1.529, -7.345], [6.268, 1.529, -7.342], [8.35, 5.866, -7.328], [4.176, 5.866, -7.328], [6.263, 7.315, -7.268], [2.089, 7.316, -7.267], [8.353, 0.044, -7.26], [4.18, 0.043, -7.26], [2.087, 2.952, -5.218], [2.087, 8.855, -5.218], [6.262, 2.952, -5.218], [6.262, 8.855, -5.218], [0.0, 10.331, -5.218], [0.0, 4.428, -5.218], [4.174, 10.331, -5.218], [4.174, 4.428, -5.218], [4.174, 5.904, -3.131], [4.174, 0.0, -3.131], [0.0, 5.904, -3.131], [0.0, 0.0, -3.131], [2.087, 1.476, -3.131], [2.087, 7.38, -3.131], [6.262, 1.476, -3.131], [6.262, 7.38, -3.131], [6.262, 8.855, -1.044], [6.262, 2.952, -1.044], [2.087, 8.855, -1.044], [2.087, 2.952, -1.044], [4.174, 4.428, -1.044], [4.174, 10.331, -1.044], [0.0, 4.428, -1.044], [0.0, 10.331, -1.044], [0.0, 0.0, 1.044], [0.0, 5.904, 1.044], [4.174, 0.0, 1.044], [4.174, 5.904, 1.044], [6.262, 7.38, 1.044], [6.262, 1.476, 1.044], [2.087, 7.38, 1.044], [2.087, 1.476, 1.044], [2.087, 2.952, 3.131], [2.087, 8.855, 3.131], [6.262, 2.952, 3.131], [6.262, 8.855, 3.131], [0.0, 10.331, 3.131], [0.0, 4.428, 3.131], [4.174, 10.331, 3.131], [4.174, 4.428, 3.131], [4.174, 5.904, 5.218], [4.174, 0.0, 5.218], [0.0, 5.904, 5.218], [0.0, 0.0, 5.218], [2.087, 1.476, 5.218], [2.087, 7.38, 5.218], [6.262, 1.476, 5.218], [6.262, 7.38, 5.218], [8.345, 10.166, 7.165], [4.17, 10.164, 7.165], [6.257, 3.095, 7.254], [2.081, 3.095, 7.254], [2.081, 8.733, 7.356], [6.257, 8.733, 7.356], [4.17, 4.561, 7.431], [8.344, 4.562, 7.433], [8.343, 11.732, 9.092], [4.168, 11.731, 9.09], [6.256, 1.361, 9.099], [2.082, 1.362, 9.098], [6.254, 7.47, 9.582], [2.078, 7.472, 9.582], [4.164, 5.96, 9.681], [8.34, 5.957, 9.687], [4.167, 10.736, 11.428], [8.341, 10.739, 11.429], [6.243, 1.708, 11.564], [2.076, 1.708, 11.564], [6.255, 9.159, 11.563], [2.076, 9.159, 11.564], [4.168, 4.887, 12.07], [8.342, 4.884, 12.082], [6.251, 4.065, 12.825], [2.083, 4.065, 12.824], [8.34, 0.564, 13.141], [4.165, 0.564, 13.136], [-0.003, 6.783, 13.574], [4.171, 6.779, 13.568], [2.086, 8.359, 14.097], [6.26, 8.358, 14.096], [0.001, 9.939, 14.144], [4.174, 9.932, 14.129], [6.256, 1.809, 14.288], [2.078, 1.81, 14.287], [8.343, 3.224, 14.534], [4.168, 3.204, 14.547], [6.256, 11.15, 15.04], [2.102, 11.152, 15.042], [6.247, 5.748, 14.947], [2.082, 5.748, 14.946], [8.346, 7.621, 16.117], [4.171, 7.614, 16.108], [4.166, 1.163, 16.058], [8.341, 1.199, 16.053], [2.093, 9.03, 16.608], [6.254, 9.03, 16.605], [2.068, 3.411, 16.471], [6.272, 3.41, 16.47], [4.168, 5.017, 16.497], [8.342, 5.032, 16.493], [4.182, 10.526, 17.012], [8.356, 10.52, 16.961], [2.084, 6.467, 17.627], [6.248, 6.469, 17.627], [2.058, 0.822, 17.431], [6.276, 0.819, 17.429], [4.17, 2.753, 18.332], [8.343, 2.722, 18.469], [4.163, 8.212, 18.612], [8.336, 8.252, 18.619], [2.076, 4.156, 18.929], [6.25, 4.159, 18.927], [2.072, 10.245, 18.906], [6.307, 10.243, 18.905], [4.175, 0.17, 19.2], [8.353, 0.176, 19.171], [4.158, 5.604, 19.363], [8.334, 5.625, 19.344], [2.208, 1.649, 20.039], [6.146, 1.648, 20.037], [2.076, 7.72, 20.072], [6.25, 7.719, 20.074], [4.192, 9.797, 20.709], [8.372, 9.786, 20.787], [4.168, 3.338, 21.022], [8.337, 3.463, 21.048], [2.071, 11.266, 21.506], [6.302, 11.258, 21.489], [2.05, 5.224, 21.274], [6.23, 5.223, 21.273], [4.158, 7.024, 21.558], [8.334, 7.048, 21.563]]}, "structure_relaxed_in_r2scan": {"lattice_angstrom": [[8.349, 0.0, 0.0], [0.0, 11.807, 0.0], [2.041, -5.224, 40.323]], "species": ["Pt", "Pt", "Pt", "Pt", "Pt", "Pt", "Pt", "Pt", "Ga", "Ga", "Pt", "Pt", "Ga", "Pt", "Pt", "Ga", "Ga", "Ga", "Pt", "Pt", "Pt", "Pt", "Pt", "P", "P", "In", "In", "P", "P", "In", "In", "In", "In", "P", "P", "P", "P", "In", "In", "P", "P", "In", "In", "In", "In", "P", "P", "P", "P", "In", "In", "P", "P", "In", "In", "In", "In", "In", "In", "P", "P", "P", "P", "In", "In", "In", "In", "P", "P", "P", "P", "In", "In", "In", "In", "P", "P", "P", "P", "In", "In", "In", "In", "P", "P", "P", "P", "In", "In", "In", "In", "P", "P", "P", "P", "In", "In", "In", "In", "P", "P", "P", "P", "P", "P", "In", "In", "In", "In", "P", "P", "In", "In", "P", "P", "P", "P", "In", "In", "P", "P", "In", "In", "In", "In", "P", "P", "Pt", "Pt", "Pt", "Pt", "Ga", "Ga", "Pt", "Pt", "Ga", "Ga", "Ga", "Ga", "Pt", "Pt", "Pt", "Pt", "Pt", "Pt", "Pt", "Pt", "Ga", "Ga", "Ga", "Ga", "Pt", "Pt", "Ga", "Ga", "Pt", "Pt", "Pt", "Pt", "Pt", "Pt", "Pt", "Pt", "Ga", "Ga", "Ga", "Ga", "Pt", "Pt", "Ga", "Ga", "Pt", "Pt", "Pt", "Pt", "Pt", "Pt", "Pt", "Pt", "Ga", "Ga", "Ga", "Ga", "Pt", "Pt", "Ga", "Ga"], "cartesian_positions_angstrom": [[6.317, 6.183, -18.665], [2.15, 6.007, -18.142], [4.257, 2.426, -17.851], [0.052, 2.425, -17.848], [4.247, 8.03, -17.736], [0.037, 8.032, -17.732], [6.262, 10.23, -17.125], [2.08, 10.241, -17.175], [2.138, 3.64, -16.942], [6.303, 3.688, -16.78], [2.16, 1.154, -16.363], [6.329, 1.173, -16.349], [2.12, 7.859, -16.17], [7.746, 5.726, -16.215], [4.87, 5.725, -16.207], [6.3, 7.804, -16.05], [0.054, 11.616, -16.066], [4.235, 11.608, -16.046], [4.194, 9.129, -15.299], [0.008, 9.147, -15.295], [2.132, 5.562, -15.288], [4.165, 2.988, -15.136], [8.356, 2.986, -15.132], [0.226, 5.014, -14.151], [4.041, 5.022, -14.147], [2.08, 2.021, -13.773], [6.257, 2.105, -13.766], [0.27, 10.801, -13.586], [4.381, 10.782, -13.579], [2.221, 9.152, -13.426], [6.407, 9.246, -13.401], [0.038, 5.996, -11.72], [4.223, 6.003, -11.716], [6.312, 7.482, -11.56], [2.132, 7.468, -11.526], [6.21, 1.39, -11.336], [2.034, 1.388, -11.327], [4.109, 11.747, -11.224], [8.284, 11.742, -11.23], [8.359, 4.528, -9.546], [4.192, 4.528, -9.546], [6.273, 3.053, -9.417], [2.099, 3.063, -9.42], [6.268, 8.766, -9.344], [2.092, 8.775, -9.337], [4.18, 10.224, -9.242], [8.348, 10.225, -9.242], [2.094, 1.53, -7.342], [6.268, 1.529, -7.338], [8.35, 5.866, -7.339], [4.175, 5.866, -7.339], [6.262, 7.321, -7.266], [2.087, 7.322, -7.264], [8.354, 0.042, -7.271], [4.18, 0.042, -7.271], [2.087, 2.952, -5.218], [2.087, 8.855, -5.218], [6.262, 2.952, -5.218], [6.262, 8.855, -5.218], [0.0, 10.331, -5.218], [0.0, 4.428, -5.218], [4.174, 10.331, -5.218], [4.174, 4.428, -5.218], [4.174, 5.904, -3.131], [4.174, 0.0, -3.131], [0.0, 5.904, -3.131], [0.0, 0.0, -3.131], [2.087, 1.476, -3.131], [2.087, 7.38, -3.131], [6.262, 1.476, -3.131], [6.262, 7.38, -3.131], [6.262, 8.855, -1.044], [6.262, 2.952, -1.044], [2.087, 8.855, -1.044], [2.087, 2.952, -1.044], [4.174, 4.428, -1.044], [4.174, 10.331, -1.044], [0.0, 4.428, -1.044], [0.0, 10.331, -1.044], [0.0, 0.0, 1.044], [0.0, 5.904, 1.044], [4.174, 0.0, 1.044], [4.174, 5.904, 1.044], [6.262, 7.38, 1.044], [6.262, 1.476, 1.044], [2.087, 7.38, 1.044], [2.087, 1.476, 1.044], [2.087, 2.952, 3.131], [2.087, 8.855, 3.131], [6.262, 2.952, 3.131], [6.262, 8.855, 3.131], [0.0, 10.331, 3.131], [0.0, 4.428, 3.131], [4.174, 10.331, 3.131], [4.174, 4.428, 3.131], [4.174, 5.904, 5.218], [4.174, 0.0, 5.218], [0.0, 5.904, 5.218], [0.0, 0.0, 5.218], [2.087, 1.476, 5.218], [2.087, 7.38, 5.218], [6.262, 1.476, 5.218], [6.262, 7.38, 5.218], [8.345, 10.168, 7.159], [4.171, 10.165, 7.161], [6.258, 3.104, 7.25], [2.084, 3.105, 7.25], [2.082, 8.734, 7.36], [6.26, 8.734, 7.36], [4.171, 4.569, 7.43], [8.346, 4.569, 7.434], [8.344, 11.737, 9.088], [4.17, 11.736, 9.09], [6.257, 1.368, 9.084], [2.082, 1.368, 9.084], [6.258, 7.483, 9.586], [2.079, 7.483, 9.586], [4.168, 5.986, 9.673], [8.343, 5.978, 9.688], [4.166, 10.737, 11.419], [8.341, 10.739, 11.414], [6.251, 1.704, 11.555], [2.083, 1.704, 11.555], [6.257, 9.169, 11.594], [2.076, 9.169, 11.594], [4.169, 4.924, 12.079], [8.343, 4.918, 12.118], [6.249, 4.069, 12.832], [2.09, 4.07, 12.831], [8.344, 0.576, 13.105], [4.169, 0.583, 13.103], [-0.005, 6.832, 13.54], [4.169, 6.81, 13.537], [2.081, 8.317, 14.123], [6.255, 8.316, 14.123], [-0.002, 9.97, 14.203], [4.172, 9.964, 14.18], [6.255, 1.779, 14.262], [2.085, 1.779, 14.261], [8.345, 3.188, 14.546], [4.171, 3.169, 14.589], [6.251, 11.162, 15.121], [2.097, 11.163, 15.123], [6.226, 5.693, 14.997], [2.103, 5.693, 14.996], [8.338, 7.551, 16.072], [4.164, 7.57, 16.067], [4.166, 1.11, 16.096], [8.341, 1.133, 16.054], [2.086, 9.007, 16.598], [6.254, 9.007, 16.598], [2.041, 3.339, 16.497], [6.299, 3.339, 16.497], [4.166, 4.973, 16.507], [8.342, 4.995, 16.471], [4.176, 10.453, 17.024], [8.349, 10.43, 17.007], [2.085, 6.533, 17.646], [6.232, 6.535, 17.646], [2.03, 0.795, 17.538], [6.299, 0.793, 17.536], [4.169, 2.786, 18.292], [8.341, 2.73, 18.491], [4.168, 8.23, 18.63], [8.343, 8.239, 18.623], [2.078, 4.183, 18.887], [6.242, 4.185, 18.887], [2.088, 10.204, 18.924], [6.276, 10.202, 18.926], [4.173, 0.173, 19.158], [8.348, 0.165, 19.167], [4.152, 5.616, 19.328], [8.327, 5.618, 19.28], [2.271, 1.739, 20.091], [6.08, 1.734, 20.091], [2.078, 7.708, 20.12], [6.258, 7.704, 20.122], [4.188, 9.865, 20.75], [8.366, 9.82, 20.762], [4.173, 3.374, 21.048], [8.339, 3.492, 21.044], [2.093, 11.321, 21.466], [6.279, 11.316, 21.458], [2.038, 5.194, 21.236], [6.236, 5.192, 21.239], [4.167, 7.061, 21.538], [8.339, 7.048, 21.55]]}}, {"contact_face": "(310)", "contact_strains_percent": [5.5, -6.4], "area_angstrom2": 98.6, "formula": "Ga34In48P48Pt58", "electron_barrier_eV": 0.19, "hole_barrier_eV": 1.14, "interface_energy_J_per_m2": 0.38, "rough_electron_barriers_at_the_semiconductors_upper_and_lower_faces_from_the_field_in_its_middle_eV": [0.0, 0.39], "k_mesh": [4, 2, 1], "largest_force_eV_per_angstrom": 0.091, "relaxation_settled": true, "thickest_mixed_layer_angstrom": 0.0, "contact_atoms": 92, "contact_atoms_over_3.6_angstrom_from_the_semiconductors": 59, "structure_from_the_learned_potential": {"lattice_angstrom": [[8.349, 0.0, 0.0], [0.0, 11.807, 0.0], [2.352, -3.872, 38.959]], "species": ["Pt", "Pt", "Pt", "Pt", "Pt", "Ga", "Pt", "Pt", "Pt", "Ga", "Ga", "Ga", "Pt", "Pt", "Ga", "Ga", "Pt", "Pt", "Pt", "Pt", "Pt", "Pt", "Ga", "Pt", "Pt", "Ga", "P", "In", "In", "In", "In", "P", "P", "P", "P", "P", "In", "In", "In", "P", "In", "P", "P", "In", "In", "P", "In", "P", "In", "P", "In", "In", "In", "In", "P", "P", "P", "P", "In", "In", "In", "In", "P", "P", "P", "P", "In", "In", "In", "In", "P", "P", "P", "P", "In", "In", "In", "In", "P", "P", "P", "P", "In", "In", "In", "In", "P", "P", "P", "P", "In", "In", "In", "In", "P", "P", "P", "P", "In", "In", "P", "P", "P", "P", "In", "In", "In", "In", "In", "In", "P", "P", "P", "P", "P", "P", "In", "In", "P", "P", "In", "In", "Pt", "Pt", "Pt", "Pt", "Ga", "Ga", "Pt", "Pt", "Pt", "Pt", "Ga", "Ga", "Pt", "Pt", "Ga", "Ga", "Pt", "Pt", "Pt", "Pt", "Ga", "Ga", "Pt", "Pt", "Pt", "Pt", "Ga", "Ga", "Ga", "Ga", "Pt", "Pt", "Ga", "Ga", "Pt", "Pt", "Pt", "Pt", "Pt", "Pt", "Pt", "Pt", "Ga", "Ga", "Ga", "Ga", "Pt", "Pt", "Ga", "Ga", "Pt", "Pt", "Pt", "Pt", "Pt", "Pt", "Pt", "Pt", "Ga", "Ga", "Ga", "Ga", "Pt", "Pt", "Ga", "Ga"], "cartesian_positions_angstrom": [[5.831, 6.06, -16.194], [1.617, 5.911, -16.151], [3.912, 10.073, -15.996], [3.772, 4.065, -15.939], [7.838, 4.098, -15.818], [1.822, 8.509, -15.479], [8.037, 9.808, -15.602], [1.631, 2.244, -15.708], [5.79, 2.128, -15.633], [5.818, 8.55, -15.321], [3.686, 6.436, -14.854], [7.934, 6.586, -14.73], [3.604, 0.552, -14.651], [7.929, 0.553, -14.645], [1.618, 4.213, -14.07], [5.846, 4.371, -14.037], [5.796, 10.602, -13.676], [3.552, 8.751, -13.554], [1.555, 10.682, -13.404], [5.676, 6.846, -13.385], [3.792, 3.034, -13.365], [7.857, 3.049, -13.256], [5.69, 1.293, -13.177], [1.719, 6.59, -13.188], [7.893, 8.644, -13.039], [1.457, 1.375, -13.06], [1.718, 8.649, -12.056], [3.86, 5.343, -11.892], [3.852, 11.08, -11.847], [7.731, 11.084, -11.739], [8.356, 5.175, -11.615], [6.839, 7.284, -11.435], [3.093, 1.797, -11.475], [7.138, 1.788, -11.414], [4.285, 4.571, -9.449], [4.159, 10.225, -9.436], [1.948, 8.955, -9.41], [6.196, 8.684, -9.354], [6.329, 3.011, -9.327], [8.168, 10.321, -9.319], [2.291, 2.94, -9.318], [0.174, 4.342, -9.236], [2.105, 7.418, -7.356], [4.176, 11.742, -7.349], [4.176, 5.92, -7.301], [6.213, 1.476, -7.3], [8.309, 0.035, -7.294], [2.115, 1.42, -7.292], [0.06, 5.925, -7.276], [6.283, 7.318, -7.233], [2.087, 2.952, -5.218], [2.087, 8.855, -5.218], [6.262, 2.952, -5.218], [6.262, 8.855, -5.218], [0.0, 10.331, -5.218], [0.0, 4.428, -5.218], [4.174, 10.331, -5.218], [4.174, 4.428, -5.218], [4.174, 5.904, -3.131], [4.174, 0.0, -3.131], [0.0, 5.904, -3.131], [0.0, 0.0, -3.131], [2.087, 1.476, -3.131], [2.087, 7.38, -3.131], [6.262, 1.476, -3.131], [6.262, 7.38, -3.131], [6.262, 8.855, -1.044], [6.262, 2.952, -1.044], [2.087, 8.855, -1.044], [2.087, 2.952, -1.044], [4.174, 4.428, -1.044], [4.174, 10.331, -1.044], [0.0, 4.428, -1.044], [0.0, 10.331, -1.044], [0.0, 0.0, 1.044], [0.0, 5.904, 1.044], [4.174, 0.0, 1.044], [4.174, 5.904, 1.044], [6.262, 7.38, 1.044], [6.262, 1.476, 1.044], [2.087, 7.38, 1.044], [2.087, 1.476, 1.044], [2.087, 2.952, 3.131], [2.087, 8.855, 3.131], [6.262, 2.952, 3.131], [6.262, 8.855, 3.131], [0.0, 10.331, 3.131], [0.0, 4.428, 3.131], [4.174, 10.331, 3.131], [4.174, 4.428, 3.131], [4.174, 5.904, 5.218], [4.174, 0.0, 5.218], [0.0, 5.904, 5.218], [0.0, 0.0, 5.218], [2.087, 1.476, 5.218], [2.087, 7.38, 5.218], [6.262, 1.476, 5.218], [6.262, 7.38, 5.218], [6.254, 2.957, 7.286], [2.08, 2.964, 7.279], [4.17, 4.402, 7.296], [8.342, 4.402, 7.295], [8.343, 10.318, 7.294], [4.168, 10.319, 7.294], [2.08, 8.855, 7.312], [6.254, 8.854, 7.312], [-0.002, 11.812, 9.343], [4.159, 0.009, 9.341], [8.345, 5.873, 9.349], [4.169, 5.874, 9.352], [2.083, 7.341, 9.386], [6.258, 7.337, 9.382], [6.254, 1.476, 9.365], [2.078, 1.49, 9.362], [4.162, 10.541, 11.515], [0.01, 10.544, 11.521], [6.252, 2.394, 11.706], [2.074, 2.392, 11.709], [4.165, 5.037, 11.842], [8.345, 5.036, 11.838], [2.079, 7.894, 11.863], [6.256, 7.895, 11.858], [6.254, 10.366, 12.831], [2.084, 10.347, 12.89], [2.082, 4.92, 12.87], [6.256, 4.925, 12.856], [4.162, 0.439, 13.094], [8.328, 0.444, 13.094], [4.164, 3.007, 13.258], [8.337, 3.011, 13.264], [4.175, 6.798, 13.436], [8.345, 6.796, 13.431], [8.343, 9.37, 14.076], [4.167, 9.386, 14.071], [2.074, 1.145, 14.256], [6.243, 1.16, 14.26], [6.26, 7.199, 14.829], [2.09, 7.175, 14.822], [2.072, 3.585, 15.375], [6.24, 3.621, 15.364], [8.321, 11.65, 15.663], [4.16, 11.642, 15.681], [-0.019, 5.071, 15.579], [4.15, 5.078, 15.576], [2.066, 9.668, 15.711], [6.259, 9.698, 15.598], [8.366, 7.702, 16.195], [4.165, 7.78, 16.193], [4.156, 2.359, 16.348], [-0.042, 2.345, 16.344], [2.056, 0.23, 17.023], [6.228, 0.161, 17.078], [2.094, 5.856, 16.975], [6.192, 5.909, 16.993], [4.116, 9.934, 17.804], [0.094, 9.911, 17.734], [4.104, 4.388, 18.25], [8.31, 4.49, 18.191], [1.98, 2.547, 18.034], [6.256, 2.559, 17.991], [2.116, 8.267, 18.2], [6.329, 8.48, 18.021], [4.108, 0.776, 18.556], [8.285, 0.599, 18.584], [4.276, 7.001, 18.744], [-0.054, 7.031, 18.861], [2.025, 5.037, 19.544], [6.19, 4.898, 19.511], [2.079, 10.735, 19.335], [6.045, 10.769, 19.414], [4.063, 2.849, 20.266], [0.024, 2.835, 20.155], [4.019, 9.046, 20.48], [8.211, 9.308, 20.387], [1.827, 7.323, 20.81], [6.24, 7.304, 20.496], [2.036, 1.295, 20.579], [6.272, 1.421, 20.505], [4.037, 5.66, 21.03], [8.221, 5.348, 21.046], [4.173, 11.698, 21.098], [-0.112, 11.764, 21.226], [1.918, 9.713, 21.863], [6.107, 9.534, 21.88], [2.017, 3.738, 21.782], [6.005, 3.77, 21.777], [3.992, 7.57, 22.822], [0.026, 7.563, 22.676]]}, "structure_relaxed_in_r2scan": {"lattice_angstrom": [[8.349, 0.0, 0.0], [0.0, 11.807, 0.0], [2.316, -3.807, 38.971]], "species": ["Pt", "Pt", "Pt", "Pt", "Pt", "Ga", "Pt", "Pt", "Pt", "Ga", "Ga", "Ga", "Pt", "Pt", "Ga", "Ga", "Pt", "Pt", "Pt", "Pt", "Pt", "Pt", "Ga", "Pt", "Pt", "Ga", "P", "In", "In", "In", "In", "P", "P", "P", "P", "P", "In", "In", "In", "P", "In", "P", "P", "In", "In", "P", "In", "P", "In", "P", "In", "In", "In", "In", "P", "P", "P", "P", "In", "In", "In", "In", "P", "P", "P", "P", "In", "In", "In", "In", "P", "P", "P", "P", "In", "In", "In", "In", "P", "P", "P", "P", "In", "In", "In", "In", "P", "P", "P", "P", "In", "In", "In", "In", "P", "P", "P", "P", "In", "In", "P", "P", "P", "P", "In", "In", "In", "In", "In", "In", "P", "P", "P", "P", "P", "P", "In", "In", "P", "P", "In", "In", "Pt", "Pt", "Pt", "Pt", "Ga", "Ga", "Pt", "Pt", "Pt", "Pt", "Ga", "Ga", "Pt", "Pt", "Ga", "Ga", "Pt", "Pt", "Pt", "Pt", "Ga", "Ga", "Pt", "Pt", "Pt", "Pt", "Ga", "Ga", "Ga", "Ga", "Pt", "Pt", "Ga", "Ga", "Pt", "Pt", "Pt", "Pt", "Pt", "Pt", "Pt", "Pt", "Ga", "Ga", "Ga", "Ga", "Pt", "Pt", "Ga", "Ga", "Pt", "Pt", "Pt", "Pt", "Pt", "Pt", "Pt", "Pt", "Ga", "Ga", "Ga", "Ga", "Pt", "Pt", "Ga", "Ga"], "cartesian_positions_angstrom": [[5.827, 6.077, -16.176], [1.636, 5.909, -16.119], [3.959, 10.052, -16.077], [3.787, 4.059, -15.924], [7.837, 4.09, -15.818], [1.857, 8.491, -15.532], [8.079, 9.781, -15.704], [1.652, 2.23, -15.657], [5.795, 2.125, -15.592], [5.832, 8.57, -15.283], [3.71, 6.464, -14.844], [7.932, 6.576, -14.75], [3.61, 0.509, -14.644], [7.941, 0.531, -14.675], [1.624, 4.235, -14.101], [5.839, 4.357, -14.085], [5.779, 10.617, -13.638], [3.518, 8.775, -13.595], [1.533, 10.675, -13.388], [5.7, 6.824, -13.366], [3.775, 3.024, -13.342], [7.877, 3.062, -13.244], [5.71, 1.285, -13.182], [1.733, 6.592, -13.195], [7.877, 8.663, -13.102], [1.483, 1.358, -13.079], [1.694, 8.631, -12.06], [3.862, 5.344, -11.907], [3.82, 11.094, -11.837], [7.723, 11.103, -11.736], [8.351, 5.214, -11.607], [6.853, 7.334, -11.439], [3.087, 1.793, -11.446], [7.149, 1.807, -11.406], [4.292, 4.588, -9.445], [4.116, 10.213, -9.432], [1.915, 8.926, -9.435], [6.168, 8.692, -9.357], [6.34, 3.03, -9.325], [8.143, 10.313, -9.321], [2.307, 2.955, -9.299], [0.183, 4.348, -9.231], [2.091, 7.421, -7.348], [4.168, 11.74, -7.358], [4.166, 5.936, -7.296], [6.206, 1.483, -7.3], [8.301, 0.035, -7.307], [2.111, 1.424, -7.281], [0.051, 5.929, -7.278], [6.275, 7.326, -7.234], [2.087, 2.952, -5.218], [2.087, 8.855, -5.218], [6.262, 2.952, -5.218], [6.262, 8.855, -5.218], [0.0, 10.331, -5.218], [0.0, 4.428, -5.218], [4.174, 10.331, -5.218], [4.174, 4.428, -5.218], [4.174, 5.904, -3.131], [4.174, 0.0, -3.131], [0.0, 5.904, -3.131], [0.0, 0.0, -3.131], [2.087, 1.476, -3.131], [2.087, 7.38, -3.131], [6.262, 1.476, -3.131], [6.262, 7.38, -3.131], [6.262, 8.855, -1.044], [6.262, 2.952, -1.044], [2.087, 8.855, -1.044], [2.087, 2.952, -1.044], [4.174, 4.428, -1.044], [4.174, 10.331, -1.044], [0.0, 4.428, -1.044], [0.0, 10.331, -1.044], [0.0, 0.0, 1.044], [0.0, 5.904, 1.044], [4.174, 0.0, 1.044], [4.174, 5.904, 1.044], [6.262, 7.38, 1.044], [6.262, 1.476, 1.044], [2.087, 7.38, 1.044], [2.087, 1.476, 1.044], [2.087, 2.952, 3.131], [2.087, 8.855, 3.131], [6.262, 2.952, 3.131], [6.262, 8.855, 3.131], [0.0, 10.331, 3.131], [0.0, 4.428, 3.131], [4.174, 10.331, 3.131], [4.174, 4.428, 3.131], [4.174, 5.904, 5.218], [4.174, 0.0, 5.218], [0.0, 5.904, 5.218], [0.0, 0.0, 5.218], [2.087, 1.476, 5.218], [2.087, 7.38, 5.218], [6.262, 1.476, 5.218], [6.262, 7.38, 5.218], [6.257, 2.946, 7.299], [2.082, 2.955, 7.29], [4.172, 4.389, 7.284], [8.343, 4.39, 7.284], [8.345, 10.318, 7.293], [4.17, 10.318, 7.294], [2.084, 8.853, 7.322], [6.257, 8.853, 7.324], [0.002, 11.804, 9.357], [4.158, -0.002, 9.357], [8.348, 5.852, 9.348], [4.172, 5.846, 9.352], [2.087, 7.307, 9.372], [6.258, 7.302, 9.369], [6.255, 1.476, 9.389], [2.08, 1.495, 9.382], [4.154, 10.531, 11.534], [-0.001, 10.524, 11.531], [6.253, 2.377, 11.738], [2.076, 2.376, 11.739], [4.165, 5.008, 11.83], [8.347, 5.015, 11.824], [2.077, 7.875, 11.856], [6.256, 7.868, 11.854], [6.251, 10.341, 12.79], [2.074, 10.335, 12.847], [2.08, 4.871, 12.924], [6.255, 4.882, 12.91], [4.16, 0.434, 13.099], [8.332, 0.436, 13.09], [4.165, 2.998, 13.292], [8.339, 3.004, 13.294], [4.166, 6.781, 13.38], [8.345, 6.776, 13.38], [8.341, 9.406, 14.094], [4.16, 9.416, 14.09], [2.07, 1.121, 14.265], [6.246, 1.122, 14.265], [6.259, 7.211, 14.777], [2.088, 7.195, 14.773], [2.074, 3.538, 15.397], [6.235, 3.57, 15.366], [8.328, 11.641, 15.649], [4.148, 11.632, 15.66], [-0.024, 5.052, 15.548], [4.149, 5.059, 15.54], [2.064, 9.669, 15.682], [6.253, 9.704, 15.574], [8.361, 7.694, 16.136], [4.17, 7.74, 16.136], [4.151, 2.383, 16.411], [-0.043, 2.377, 16.426], [2.051, 0.256, 17.03], [6.226, 0.204, 17.05], [2.08, 5.88, 16.927], [6.198, 5.911, 16.944], [4.134, 9.935, 17.836], [0.062, 9.924, 17.798], [4.106, 4.461, 18.213], [8.303, 4.53, 18.169], [1.993, 2.584, 18.113], [6.234, 2.596, 18.044], [2.148, 8.298, 18.101], [6.342, 8.47, 17.948], [4.111, 0.745, 18.492], [8.276, 0.649, 18.516], [4.258, 7.082, 18.776], [-0.039, 7.115, 18.888], [2.017, 5.056, 19.525], [6.187, 4.967, 19.498], [2.023, 10.732, 19.316], [6.076, 10.762, 19.385], [4.08, 2.848, 20.226], [0.039, 2.845, 20.158], [3.995, 9.161, 20.564], [8.196, 9.331, 20.51], [1.85, 7.365, 20.746], [6.197, 7.374, 20.461], [2.088, 1.268, 20.597], [6.301, 1.406, 20.521], [4.033, 5.62, 20.982], [8.222, 5.38, 20.994], [4.21, 11.736, 21.099], [-0.088, 11.8, 21.225], [1.909, 9.756, 21.92], [6.09, 9.593, 21.929], [1.996, 3.737, 21.758], [5.996, 3.778, 21.746], [3.998, 7.597, 22.792], [0.038, 7.598, 22.657]]}}, {"contact_face": "(001)", "contact_strains_percent": [5.1, 4.0], "area_angstrom2": 98.6, "formula": "Ga27In49P48Pt53", "electron_barrier_eV": 0.39, "hole_barrier_eV": 0.94, "interface_energy_J_per_m2": 0.48, "rough_electron_barriers_at_the_semiconductors_upper_and_lower_faces_from_the_field_in_its_middle_eV": [0.45, 0.33], "k_mesh": [4, 2, 1], "largest_force_eV_per_angstrom": 0.055, "relaxation_settled": true, "thickest_mixed_layer_angstrom": 0.9, "contact_atoms": 80, "contact_atoms_over_3.6_angstrom_from_the_semiconductors": 46, "structure_from_the_learned_potential": {"lattice_angstrom": [[-8.349, 0.0, 0.0], [-4.174, -11.807, 0.0], [4.019, 1.713, 37.724]], "species": ["Pt", "Pt", "Pt", "Pt", "Ga", "Ga", "Ga", "Pt", "Ga", "Ga", "Pt", "Ga", "Pt", "Pt", "Pt", "Pt", "Ga", "Pt", "Pt", "Ga", "Pt", "Pt", "Pt", "P", "P", "Pt", "P", "In", "In", "P", "In", "In", "In", "In", "In", "P", "P", "P", "P", "In", "P", "P", "P", "In", "In", "P", "In", "In", "In", "In", "In", "In", "P", "P", "P", "P", "In", "In", "In", "In", "P", "P", "P", "P", "In", "In", "In", "In", "P", "P", "P", "P", "In", "In", "In", "In", "P", "P", "P", "P", "In", "In", "In", "In", "P", "P", "P", "P", "In", "In", "In", "In", "P", "P", "P", "P", "In", "P", "In", "P", "P", "In", "In", "P", "P", "In", "In", "P", "In", "P", "P", "In", "P", "In", "In", "P", "P", "In", "In", "Pt", "Ga", "P", "In", "Pt", "Pt", "Pt", "Pt", "Pt", "Pt", "Ga", "Ga", "Ga", "Pt", "Pt", "Pt", "Ga", "Ga", "Pt", "Pt", "Pt", "Ga", "Pt", "Pt", "Pt", "Ga", "Ga", "Ga", "Pt", "Pt", "Pt", "Pt", "Pt", "Pt", "Ga", "Ga", "Ga", "Ga", "Ga", "Ga", "Pt", "Pt", "Pt", "Pt", "Pt", "Pt", "Pt", "Pt", "Pt", "Ga", "Ga", "Ga", "Pt", "Pt", "Pt", "Pt", "Pt", "Pt"], "cartesian_positions_angstrom": [[-5.963, -7.377, -15.551], [-6.074, -11.908, -15.45], [-9.874, -8.2, -15.498], [-10.248, -11.268, -15.444], [-7.875, -9.889, -15.563], [-4.328, -10.004, -15.356], [-3.979, -5.775, -15.269], [-2.046, -3.205, -15.191], [-8.223, -6.085, -15.185], [-4.232, -1.959, -15.096], [-6.307, -4.329, -15.258], [-7.942, -2.209, -15.031], [-12.229, -11.927, -13.714], [-8.244, -11.601, -13.707], [-3.761, -8.092, -13.926], [-7.841, -8.316, -13.633], [-10.097, -9.619, -13.343], [-4.035, -3.96, -13.145], [-8.298, -3.957, -13.131], [-1.952, -0.952, -13.017], [-1.965, -5.813, -13.749], [-5.979, -1.832, -13.226], [-6.217, -5.962, -12.945], [-5.715, -8.263, -12.729], [-1.996, -3.189, -12.214], [-6.459, -10.298, -11.946], [-6.175, -3.778, -11.999], [-8.61, -6.443, -11.733], [-3.721, -6.321, -11.698], [-10.507, -10.277, -11.127], [-12.658, -11.576, -11.064], [-8.582, -11.908, -11.132], [-6.245, -8.962, -9.631], [-2.067, -2.992, -9.57], [-6.278, -3.015, -9.466], [-4.187, -7.331, -9.402], [-8.29, -7.354, -9.384], [-8.346, -1.529, -9.28], [-4.176, -1.608, -9.193], [-10.42, -8.707, -9.18], [-6.244, -10.274, -7.371], [-2.08, -4.416, -7.388], [-6.27, -4.432, -7.327], [-8.348, -5.886, -7.299], [-4.173, -5.878, -7.31], [-10.431, -10.35, -7.25], [-4.196, -11.791, -7.255], [-8.31, -11.77, -7.246], [-6.262, -2.952, -5.218], [-2.087, -2.952, -5.218], [-6.262, -8.855, -5.218], [-10.436, -8.855, -5.218], [-8.349, -7.38, -5.218], [-4.174, -7.38, -5.218], [-4.174, -1.476, -5.218], [-8.349, -1.476, -5.218], [-4.174, 0.0, -3.131], [0.0, 0.0, -3.131], [-4.174, -5.904, -3.131], [-8.349, -5.904, -3.131], [-6.262, -4.428, -3.131], [-2.087, -4.428, -3.131], [-6.262, -10.331, -3.131], [-10.436, -10.331, -3.131], [-6.262, -8.855, -1.044], [-10.436, -8.855, -1.044], [-2.087, -2.952, -1.044], [-6.262, -2.952, -1.044], [-4.174, -1.476, -1.044], [-8.349, -1.476, -1.044], [-4.174, -7.38, -1.044], [-8.349, -7.38, -1.044], [-4.174, -5.904, 1.044], [-8.349, -5.904, 1.044], [0.0, 0.0, 1.044], [-4.174, 0.0, 1.044], [-6.262, -10.331, 1.044], [-10.436, -10.331, 1.044], [-2.087, -4.428, 1.044], [-6.262, -4.428, 1.044], [-2.087, -2.952, 3.131], [-6.262, -2.952, 3.131], [-10.436, -8.855, 3.131], [-6.262, -8.855, 3.131], [-4.174, -7.38, 3.131], [-8.349, -7.38, 3.131], [-8.349, -1.476, 3.131], [-4.174, -1.476, 3.131], [0.0, 0.0, 5.218], [-4.174, 0.0, 5.218], [-8.349, -5.904, 5.218], [-4.174, -5.904, 5.218], [-2.087, -4.428, 5.218], [-6.262, -4.428, 5.218], [-10.436, -10.331, 5.218], [-6.262, -10.331, 5.218], [-6.252, -8.685, 7.167], [-8.4, -7.347, 7.289], [-10.465, -8.859, 7.301], [-4.167, -1.541, 7.291], [-8.368, -1.543, 7.306], [-6.263, -3.006, 7.369], [-2.098, -3.031, 7.361], [-4.138, -7.306, 7.36], [-6.276, -10.143, 9.172], [-8.236, -11.731, 9.233], [-4.32, -11.743, 9.268], [-10.448, -10.471, 9.283], [-8.356, -5.908, 9.405], [-6.225, -4.504, 9.445], [-2.132, -4.471, 9.494], [-4.179, -6.12, 9.696], [-8.404, -7.528, 11.425], [-10.49, -9.218, 11.49], [-6.305, -9.181, 11.561], [-3.252, -0.429, 11.668], [-0.94, -0.471, 11.7], [-6.271, -3.471, 11.801], [-2.072, -3.348, 11.832], [-4.22, -7.532, 12.063], [-10.427, -6.437, 12.686], [-5.913, -6.077, 12.706], [-6.279, -0.345, 12.848], [-3.975, -4.857, 13.104], [-4.207, -2.068, 13.029], [-4.222, -10.431, 12.942], [-8.342, -2.19, 13.031], [-8.336, -10.482, 12.96], [-8.103, -6.272, 13.465], [-4.015, -8.296, 14.617], [-8.471, -8.423, 14.7], [-8.198, -4.032, 14.837], [-6.283, -9.861, 14.715], [-2.138, -2.505, 14.921], [-10.422, -10.036, 14.756], [-0.179, -0.306, 14.867], [-3.626, -0.301, 14.833], [-5.665, -6.353, 15.0], [-1.944, -5.502, 15.057], [-6.422, -1.982, 15.078], [-4.461, -3.777, 15.224], [-6.431, -4.272, 16.797], [-10.6, -7.872, 16.541], [-1.865, -0.226, 16.658], [-6.204, -0.028, 16.684], [-2.117, -3.897, 17.046], [-6.226, -8.274, 16.639], [-8.47, -2.372, 16.912], [-3.927, -5.654, 16.978], [-8.305, -10.186, 16.674], [-4.284, -1.824, 16.892], [-8.12, -6.522, 16.507], [-4.131, -9.995, 16.645], [-0.305, -0.257, 18.749], [-4.727, -3.828, 18.726], [-8.65, -8.1, 18.459], [-3.802, -0.037, 18.731], [-7.913, -4.204, 18.843], [-3.846, -8.007, 18.548], [-6.479, -1.758, 18.667], [-1.611, -5.811, 18.561], [-6.181, -9.933, 18.549], [-10.392, -10.095, 18.513], [-2.242, -2.088, 18.772], [-6.048, -6.543, 18.47], [-6.217, -4.016, 20.869], [-10.408, -7.907, 20.47], [-2.058, -0.134, 20.908], [-6.196, -0.036, 20.439], [-2.12, -4.007, 20.32], [-6.318, -8.113, 20.324], [-8.454, -2.258, 20.622], [-3.986, -5.797, 20.213], [-8.303, -9.92, 20.364], [-4.341, -1.894, 20.566], [-8.065, -6.224, 20.516], [-4.111, -10.072, 20.368]]}, "structure_relaxed_in_r2scan": {"lattice_angstrom": [[-8.349, 0.0, 0.0], [-4.174, -11.807, 0.0], [4.016, 1.788, 37.738]], "species": ["Pt", "Pt", "Pt", "Pt", "Ga", "Ga", "Ga", "Pt", "Ga", "Ga", "Pt", "Ga", "Pt", "Pt", "Pt", "Pt", "Ga", "Pt", "Pt", "Ga", "Pt", "Pt", "Pt", "P", "P", "Pt", "P", "In", "In", "P", "In", "In", "In", "In", "In", "P", "P", "P", "P", "In", "P", "P", "P", "In", "In", "P", "In", "In", "In", "In", "In", "In", "P", "P", "P", "P", "In", "In", "In", "In", "P", "P", "P", "P", "In", "In", "In", "In", "P", "P", "P", "P", "In", "In", "In", "In", "P", "P", "P", "P", "In", "In", "In", "In", "P", "P", "P", "P", "In", "In", "In", "In", "P", "P", "P", "P", "In", "P", "In", "P", "P", "In", "In", "P", "P", "In", "In", "P", "In", "P", "P", "In", "P", "In", "In", "P", "P", "In", "In", "Pt", "Ga", "P", "In", "Pt", "Pt", "Pt", "Pt", "Pt", "Pt", "Ga", "Ga", "Ga", "Pt", "Pt", "Pt", "Ga", "Ga", "Pt", "Pt", "Pt", "Ga", "Pt", "Pt", "Pt", "Ga", "Ga", "Ga", "Pt", "Pt", "Pt", "Pt", "Pt", "Pt", "Ga", "Ga", "Ga", "Ga", "Ga", "Ga", "Pt", "Pt", "Pt", "Pt", "Pt", "Pt", "Pt", "Pt", "Pt", "Ga", "Ga", "Ga", "Pt", "Pt", "Pt", "Pt", "Pt", "Pt"], "cartesian_positions_angstrom": [[-5.933, -7.375, -15.583], [-6.025, -12.139, -15.461], [-9.958, -8.297, -15.524], [-10.225, -11.306, -15.439], [-7.899, -9.82, -15.564], [-4.326, -10.128, -15.304], [-3.996, -5.762, -15.281], [-2.037, -3.362, -15.211], [-8.194, -6.04, -15.222], [-4.122, -1.906, -15.147], [-6.269, -4.325, -15.284], [-7.992, -2.254, -15.094], [-12.165, -12.011, -13.703], [-8.164, -11.503, -13.75], [-3.793, -8.171, -13.919], [-7.931, -8.139, -13.652], [-10.076, -9.649, -13.333], [-4.012, -4.045, -13.173], [-8.343, -3.979, -13.178], [-1.93, -0.897, -12.965], [-1.972, -5.996, -13.761], [-5.875, -1.852, -13.305], [-6.262, -5.935, -12.928], [-5.776, -8.238, -12.811], [-2.013, -3.165, -12.272], [-6.501, -10.226, -11.949], [-6.201, -3.73, -12.038], [-8.64, -6.362, -11.655], [-3.766, -6.365, -11.707], [-10.506, -10.239, -11.102], [-12.666, -11.52, -11.092], [-8.731, -12.027, -11.255], [-6.216, -8.958, -9.614], [-2.071, -2.985, -9.594], [-6.294, -3.009, -9.488], [-4.182, -7.315, -9.378], [-8.268, -7.344, -9.349], [-8.359, -1.506, -9.32], [-4.184, -1.604, -9.238], [-10.407, -8.686, -9.145], [-6.252, -10.28, -7.361], [-2.08, -4.397, -7.393], [-6.272, -4.409, -7.331], [-8.346, -5.864, -7.274], [-4.175, -5.854, -7.291], [-10.436, -10.361, -7.247], [-4.203, -11.804, -7.269], [-8.314, -11.781, -7.272], [-6.262, -2.952, -5.218], [-2.087, -2.952, -5.218], [-6.262, -8.855, -5.218], [-10.436, -8.855, -5.218], [-8.349, -7.38, -5.218], [-4.174, -7.38, -5.218], [-4.174, -1.476, -5.218], [-8.349, -1.476, -5.218], [-4.174, 0.0, -3.131], [0.0, 0.0, -3.131], [-4.174, -5.904, -3.131], [-8.349, -5.904, -3.131], [-6.262, -4.428, -3.131], [-2.087, -4.428, -3.131], [-6.262, -10.331, -3.131], [-10.436, -10.331, -3.131], [-6.262, -8.855, -1.044], [-10.436, -8.855, -1.044], [-2.087, -2.952, -1.044], [-6.262, -2.952, -1.044], [-4.174, -1.476, -1.044], [-8.349, -1.476, -1.044], [-4.174, -7.38, -1.044], [-8.349, -7.38, -1.044], [-4.174, -5.904, 1.044], [-8.349, -5.904, 1.044], [0.0, 0.0, 1.044], [-4.174, 0.0, 1.044], [-6.262, -10.331, 1.044], [-10.436, -10.331, 1.044], [-2.087, -4.428, 1.044], [-6.262, -4.428, 1.044], [-2.087, -2.952, 3.131], [-6.262, -2.952, 3.131], [-10.436, -8.855, 3.131], [-6.262, -8.855, 3.131], [-4.174, -7.38, 3.131], [-8.349, -7.38, 3.131], [-8.349, -1.476, 3.131], [-4.174, -1.476, 3.131], [0.0, 0.0, 5.218], [-4.174, 0.0, 5.218], [-8.349, -5.904, 5.218], [-4.174, -5.904, 5.218], [-2.087, -4.428, 5.218], [-6.262, -4.428, 5.218], [-10.436, -10.331, 5.218], [-6.262, -10.331, 5.218], [-6.24, -8.681, 7.164], [-8.398, -7.359, 7.277], [-10.46, -8.873, 7.306], [-4.159, -1.549, 7.292], [-8.355, -1.549, 7.299], [-6.254, -3.018, 7.373], [-2.083, -3.036, 7.364], [-4.124, -7.305, 7.369], [-6.264, -10.151, 9.16], [-8.217, -11.743, 9.239], [-4.312, -11.749, 9.256], [-10.437, -10.481, 9.3], [-8.354, -5.954, 9.408], [-6.238, -4.504, 9.473], [-2.101, -4.46, 9.523], [-4.158, -6.066, 9.68], [-8.38, -7.598, 11.418], [-10.48, -9.194, 11.498], [-6.262, -9.145, 11.525], [-3.242, -0.416, 11.676], [-0.924, -0.431, 11.699], [-6.265, -3.456, 11.837], [-2.043, -3.398, 11.896], [-4.209, -7.496, 12.038], [-10.463, -6.471, 12.754], [-5.881, -6.11, 12.77], [-6.238, -0.288, 12.88], [-3.988, -4.863, 13.177], [-4.188, -2.087, 13.002], [-4.211, -10.399, 12.945], [-8.331, -2.136, 13.02], [-8.297, -10.452, 12.97], [-8.115, -6.152, 13.318], [-4.086, -8.319, 14.681], [-8.389, -8.321, 14.658], [-8.2, -3.996, 14.809], [-6.258, -9.797, 14.764], [-2.151, -2.561, 14.933], [-10.367, -9.888, 14.76], [-0.11, -0.272, 14.864], [-3.631, -0.314, 14.81], [-5.767, -6.387, 15.046], [-1.893, -5.5, 15.089], [-6.41, -1.932, 15.084], [-4.501, -3.74, 15.258], [-6.507, -4.286, 16.762], [-10.699, -7.854, 16.598], [-1.857, -0.237, 16.563], [-6.172, 0.022, 16.668], [-2.149, -3.855, 17.087], [-6.254, -8.317, 16.751], [-8.487, -2.358, 16.901], [-3.944, -5.608, 16.941], [-8.277, -10.162, 16.687], [-4.274, -1.801, 16.908], [-8.17, -6.578, 16.558], [-4.083, -10.067, 16.666], [-0.254, -0.215, 18.694], [-4.827, -3.888, 18.724], [-8.74, -8.054, 18.509], [-3.848, -0.003, 18.733], [-7.921, -4.194, 18.862], [-3.82, -7.974, 18.63], [-6.474, -1.803, 18.634], [-1.68, -5.773, 18.593], [-6.14, -10.028, 18.58], [-10.349, -10.12, 18.548], [-2.205, -1.984, 18.762], [-6.026, -6.522, 18.471], [-6.218, -4.001, 20.942], [-10.394, -7.92, 20.586], [-2.032, -0.09, 20.943], [-6.234, -0.119, 20.41], [-2.164, -3.929, 20.301], [-6.345, -8.125, 20.286], [-8.45, -2.196, 20.595], [-4.006, -5.779, 20.258], [-8.279, -9.874, 20.367], [-4.323, -1.913, 20.525], [-8.074, -6.182, 20.491], [-4.072, -10.035, 20.394]]}}], "notes_on_the_results": {"notes": ["at electron barriers under 0.09 eV the Fermi level is inside r²SCAN's own conduction band, whose electrons may hold the barrier up", "the search could add or remove atoms at the chemical potentials given, as if from a reservoir, and the interface energy includes what that gained; had the two crystals been their only source, with pure elements left over, the same cells would give 0.61 J/m², or less if those elements reacted in turn"]}, "run_times": ["structure search with the learned potential PET-MAD, 4 runs (177 to 192 atoms): 909 to 1,748 s each on 16 vCPUs (AMD EPYC).", "r²SCAN relaxation in our DFT code, 4 runs (177 to 192 atoms): 237 to 515 s each on 16 vCPUs (AMD EPYC, Intel Xeon).", "r²SCAN single point in our DFT code (192 atoms): 624 s on 60 vCPUs (Intel Xeon).", "r²SCAN single point in our DFT code, 3 runs (177 to 188 atoms): 87 to 137 s each on 60 vCPUs (AMD EPYC, Intel Xeon)."]}